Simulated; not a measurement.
{"series": "Ions by the loss of Cl from MCl2(dmae), in the gas", "what_changes": "the central atom, M", "about": "These values are gathered from the members' own records, and the series may have further members that aren't given here. A pair of members is compared in the methods that have both. The methods disagree on it if two put it in opposite orders, each by more than any stated margin, and it's otherwise too close to tell if one is within that margin. Signs are counted likewise. A percentage is null where the mean size is within the margin. Agreement between methods doesn't show that they're right.", "quantities": [{"quantity": "the threshold at 0 K of dissociative attachment, with the electron on what is lost, in eV", "methods_and_checks": ["A threshold is the least energy that an electron has to bring for the parts at rest, with no barrier or resonance calculated, and a negative one means that the step gives out energy. Single points in PySCF, in a triple-zeta basis with diffuse functions (quadruple zeta for CCSD(T)), on ωB97X-D3(BJ) structures, with a shared spin–orbit shift and, unless the value is vertical, zero-point energy. A member may never have been made. Each ion has the lowest form that any start reached. Other isomers weren't searched for, and may lie lower. Thresholds of attachment aren't checked against measurements."], "members": [{"member": "e⁻ + BCl2(dmae) → BCl(dmae) + Cl⁻", "ωB97M-V": 1.68, "PBE0-D3(BJ)": 1.52, "r²SCAN-D4": 1.4, "B2GP-PLYP-D3(BJ)": 1.59, "CCSD(T)": 1.63}, {"member": "e⁻ + AlCl2(dmae) → AlCl(dmae) + Cl⁻", "ωB97M-V": 1.95, "PBE0-D3(BJ)": 1.76, "r²SCAN-D4": 1.74, "B2GP-PLYP-D3(BJ)": 1.88, "CCSD(T)": 1.89}, {"member": "e⁻ + GaCl2(dmae) → GaCl(dmae) + Cl⁻", "ωB97M-V": 0.98, "PBE0-D3(BJ)": 0.97, "r²SCAN-D4": 0.91, "B2GP-PLYP-D3(BJ)": 1.06}, {"member": "e⁻ + InCl2(dmae) → InCl(dmae) + Cl⁻", "ωB97M-V": 0.5, "PBE0-D3(BJ)": 0.46, "r²SCAN-D4": 0.39, "B2GP-PLYP-D3(BJ)": 0.52}], "agreement": {"margin": 0.05, "all methods": {"on_each_member's_sign": {"agree": 4, "disagree": 0}, "on_each_pair's_order": {"agree": 6, "disagree": 0}}, "PBE0-D3(BJ) against ωB97M-V": {"on_each_member's_sign": {"agree": 4, "disagree": 0}, "on_each_pair's_order": {"agree": 6, "disagree": 0}, "mean_difference": -0.1, "mean_absolute_difference_as_percent_of_the_mean_size": 7.8, "mean_absolute_difference_in_changes_between_members_as_percent_of_their_mean_size": 13.1}, "r²SCAN-D4 against ωB97M-V": {"on_each_member's_sign": {"agree": 4, "disagree": 0}, "on_each_pair's_order": {"agree": 6, "disagree": 0}, "mean_difference": -0.167, "mean_absolute_difference_as_percent_of_the_mean_size": 13.1, "mean_absolute_difference_in_changes_between_members_as_percent_of_their_mean_size": 14.5}, "B2GP-PLYP-D3(BJ) against ωB97M-V": {"on_each_member's_sign": {"agree": 4, "disagree": 0}, "on_each_pair's_order": {"agree": 6, "disagree": 0}, "mean_difference": -0.015, "mean_absolute_difference_as_percent_of_the_mean_size": 5.1, "mean_absolute_difference_in_changes_between_members_as_percent_of_their_mean_size": 11.9}, "CCSD(T) against ωB97M-V": {"on_each_member's_sign": {"agree": 2, "disagree": 0}, "on_each_pair's_order": {"agree": 1, "disagree": 0}, "mean_difference": -0.055, "mean_absolute_difference_as_percent_of_the_mean_size": 3.0, "mean_absolute_difference_in_changes_between_members_as_percent_of_their_mean_size": 3.7}}}, {"quantity": "the threshold at 0 K of dissociative ionisation, in eV", "methods_and_checks": ["A threshold is the least energy that an electron has to bring for the parts at rest, with no barrier or resonance calculated, and a negative one means that the step gives out energy. Single points in PySCF, in a triple-zeta basis with diffuse functions (quadruple zeta for CCSD(T)), on ωB97X-D3(BJ) structures, with a shared spin–orbit shift and, unless the value is vertical, zero-point energy. A member may never have been made. Each ion has the lowest form that any start reached. Other isomers weren't searched for, and may lie lower. The check that follows covers only the members that are marked as within it. On 16 measured thresholds of dissociative ionisation (of halomethanes, three hydrides and three carbonyls), ωB97M-V is off by a mean of 0.25 eV (2.1%), which passes the limit of 3% that was set beforehand, as do its trends."], "members": [{"member": "e⁻ + BCl2(dmae) → BCl(dmae)⁺ + Cl + 2 e⁻", "ωB97M-V": 9.42, "PBE0-D3(BJ)": 9.4, "r²SCAN-D4": 9.42, "B2GP-PLYP-D3(BJ)": 9.31, "CCSD(T)": 9.43}, {"member": "e⁻ + AlCl2(dmae) → AlCl(dmae)⁺ + Cl + 2 e⁻", "ωB97M-V": 10.99, "PBE0-D3(BJ)": 10.94, "r²SCAN-D4": 11.01, "B2GP-PLYP-D3(BJ)": 10.91, "CCSD(T)": 11.0}, {"member": "e⁻ + GaCl2(dmae) → GaCl(dmae)⁺ + Cl + 2 e⁻", "ωB97M-V": 10.65, "PBE0-D3(BJ)": 10.58, "r²SCAN-D4": 10.66, "B2GP-PLYP-D3(BJ)": 10.58}, {"member": "e⁻ + InCl2(dmae) → InCl(dmae)⁺ + Cl + 2 e⁻", "ωB97M-V": 10.6, "PBE0-D3(BJ)": 10.49, "r²SCAN-D4": 10.56, "B2GP-PLYP-D3(BJ)": 10.5}], "agreement": {"margin": 0.05, "all methods": {"on_each_member's_sign": {"agree": 4, "disagree": 0}, "on_each_pair's_order": {"agree": 5, "disagree": 0, "too_close_to_tell": 1}}, "PBE0-D3(BJ) against ωB97M-V": {"on_each_member's_sign": {"agree": 4, "disagree": 0}, "on_each_pair's_order": {"agree": 5, "disagree": 0, "too_close_to_tell": 1}, "mean_difference": -0.0625, "mean_absolute_difference_as_percent_of_the_mean_size": 0.6, "mean_absolute_difference_in_changes_between_members_as_percent_of_their_mean_size": 6.1}, "r²SCAN-D4 against ωB97M-V": {"on_each_member's_sign": {"agree": 4, "disagree": 0}, "on_each_pair's_order": {"agree": 5, "disagree": 0, "too_close_to_tell": 1}, "mean_difference": -0.0025, "mean_absolute_difference_as_percent_of_the_mean_size": 0.2, "mean_absolute_difference_in_changes_between_members_as_percent_of_their_mean_size": 4.0}, "B2GP-PLYP-D3(BJ) against ωB97M-V": {"on_each_member's_sign": {"agree": 4, "disagree": 0}, "on_each_pair's_order": {"agree": 5, "disagree": 0, "too_close_to_tell": 1}, "mean_difference": -0.09, "mean_absolute_difference_as_percent_of_the_mean_size": 0.9, "mean_absolute_difference_in_changes_between_members_as_percent_of_their_mean_size": 2.9}, "CCSD(T) against ωB97M-V": {"on_each_member's_sign": {"agree": 2, "disagree": 0}, "on_each_pair's_order": {"agree": 1, "disagree": 0}, "mean_difference": 0.01, "mean_absolute_difference_as_percent_of_the_mean_size": 0.1, "mean_absolute_difference_in_changes_between_members_as_percent_of_their_mean_size": 0.0}}}, {"quantity": "the threshold at 0 K of dissociative attachment, with the electron on what remains, in eV", "methods_and_checks": ["A threshold is the least energy that an electron has to bring for the parts at rest, with no barrier or resonance calculated, and a negative one means that the step gives out energy. Single points in PySCF, in a triple-zeta basis with diffuse functions (quadruple zeta for CCSD(T)), on ωB97X-D3(BJ) structures, with a shared spin–orbit shift and, unless the value is vertical, zero-point energy. A member may never have been made. Each ion has the lowest form that any start reached. Other isomers weren't searched for, and may lie lower. Thresholds of attachment aren't checked against measurements."], "members": [{"member": "e⁻ + BCl2(dmae) → BCl(dmae)⁻ (as loosely held pieces) + Cl", "note": "BCl(dmae)⁻ has 1 stretched or broken B–Cl bond (5.43 Å). Without the long bond, its pieces are C4H10BNO (Hirshfeld charge -0.25) and Cl (Hirshfeld charge -0.75). So this value isn't comparable with an intact ion's.", "ωB97M-V": 4.38, "PBE0-D3(BJ)": 4.51, "r²SCAN-D4": 4.46, "B2GP-PLYP-D3(BJ)": 4.4, "CCSD(T)": 4.31}, {"member": "e⁻ + AlCl2(dmae) → AlCl(dmae)⁻ + Cl", "ωB97M-V": 4.33, "PBE0-D3(BJ)": 4.33, "r²SCAN-D4": 4.46, "B2GP-PLYP-D3(BJ)": 4.44, "CCSD(T)": 4.39}, {"member": "e⁻ + GaCl2(dmae) → GaCl(dmae)⁻ + Cl", "ωB97M-V": 2.53, "PBE0-D3(BJ)": 2.61, "r²SCAN-D4": 2.64, "B2GP-PLYP-D3(BJ)": 2.67}, {"member": "e⁻ + InCl2(dmae) → InCl(dmae)⁻ + Cl", "ωB97M-V": 1.68, "PBE0-D3(BJ)": 1.67, "r²SCAN-D4": 1.68, "B2GP-PLYP-D3(BJ)": 1.63}], "agreement": {"margin": 0.05, "all methods": {"on_each_member's_sign": {"agree": 4, "disagree": 0}, "on_each_pair's_order": {"agree": 5, "disagree": 1}}, "PBE0-D3(BJ) against ωB97M-V": {"on_each_member's_sign": {"agree": 4, "disagree": 0}, "on_each_pair's_order": {"agree": 5, "disagree": 0, "too_close_to_tell": 1}, "mean_difference": 0.05, "mean_absolute_difference_as_percent_of_the_mean_size": 1.7, "mean_absolute_difference_in_changes_between_members_as_percent_of_their_mean_size": 5.1}, "r²SCAN-D4 against ωB97M-V": {"on_each_member's_sign": {"agree": 4, "disagree": 0}, "on_each_pair's_order": {"agree": 5, "disagree": 0, "too_close_to_tell": 1}, "mean_difference": 0.08, "mean_absolute_difference_as_percent_of_the_mean_size": 2.5, "mean_absolute_difference_in_changes_between_members_as_percent_of_their_mean_size": 4.2}, "B2GP-PLYP-D3(BJ) against ωB97M-V": {"on_each_member's_sign": {"agree": 4, "disagree": 0}, "on_each_pair's_order": {"agree": 5, "disagree": 0, "too_close_to_tell": 1}, "mean_difference": 0.055, "mean_absolute_difference_as_percent_of_the_mean_size": 2.5, "mean_absolute_difference_in_changes_between_members_as_percent_of_their_mean_size": 6.7}, "CCSD(T) against ωB97M-V": {"on_each_member's_sign": {"agree": 2, "disagree": 0}, "on_each_pair's_order": {"agree": 0, "disagree": 0, "too_close_to_tell": 1}, "mean_difference": -0.005, "mean_absolute_difference_as_percent_of_the_mean_size": 1.5, "mean_absolute_difference_in_changes_between_members_as_percent_of_their_mean_size": null}}}]}